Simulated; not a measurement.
{"formula": "NiGa2Te4", "space_group": "P1", "property": "Bader charges", "method": {"name": "r²SCAN+rVV10, with Bader's analysis of the density", "program": "our DFT code", "known_error": "In our tests on over 100 crystals, our DFT code's and VASP's mean charges of an element differed by 0.01 e in the median, and by about 0.3 e at most, in perchlorates, where our DFT code's match a calculation with all the electrons."}, "notes": ["Sites are numbered by element in the order of the structure's list, and are given only where an element's atoms differ by 0.05 e or more.", "A Bader charge is not an oxidation state: in a salt it's usually smaller, and in an alloy it also counts how the atoms share the space.", "Our own script averages the atoms' charges, and gives any maximum of the density on a bond between two like atoms of a non-metal or metalloid to those atoms.", "Electrons between the atoms, as in an electride, count as an atom's unless the density has a maximum there.", "The values leave out spin–orbit coupling.", "The remaining notes are on the crystal's structure and ground state.", "r²SCAN+rVV10 can give a metal moments that are too large, or that the real one lacks, and can choose the wrong order."], "caution": "The crystal's structure or ground state is in some doubt; see the notes after the results.", "values": {"mean_charges_e": {"Ni": 0.31, "Ga": 0.65, "Te": -0.4}, "charges_of_unlike_sites_e": {"Te1": -0.43, "Te2": -0.43, "Te3": -0.37, "Te4": -0.38}, "mean_basin_volumes_Å3": {"Ni": 16.2, "Ga": 18.1, "Te": 37.1}}, "structure": {"cell": {"a": 5.762, "b": 5.912, "c": 7.106, "alpha": 67.05, "beta": 66.4, "gamma": 89.76}, "sites": [["Ni", "1a", 0, 0, 0], ["Ga", "1a", 0.4745, 0.4923, 0.0049], ["Ga", "1a", 0.7132, 0.2326, 0.5077], ["Te", "1a", 0.088, 0.6241, 0.2741], ["Te", "1a", 0.3238, 0.4018, 0.7314], ["Te", "1a", 0.5831, 0.0833, 0.2542], ["Te", "1a", 0.8735, 0.8634, 0.7526]], "relaxed_in": "r²SCAN+rVV10", "starting_structure": "a calculated one from the Alexandria database"}, "ground_state": {"method": "r²SCAN+rVV10", "program": "our DFT code", "energy_above_hull_meV_per_atom": 74, "magnetic_order": "antiferromagnetic"}, "notes_on_the_results": {"notes": ["The remaining notes are on the crystal's structure and ground state.", "The crystal's relaxation began in space group I-4 with 7 atoms in the primitive cell, and didn't keep that symmetry.", "Another structure of this formula, one built by analogy in space group Pnma, lies 6 meV per atom below the crystal."]}, "run_times": {"this_property": ["Our DFT code, r²SCAN+rVV10 single point with Bader charges (14 atoms, 512 k-points, spin-polarised): 5.1 min on 16 vCPUs (AMD EPYC)."]}}